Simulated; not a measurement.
{"formula": "GaN", "space_group": "P6_3mc", "property": "point defect", "of": {"defect": "Ta on Ga's site"}, "method": {"name": "DD-RSH-CAM supercell at one k-point, with the atoms relaxed from where r²SCAN left them after a search in PBEsol, and corrected for its size, with r²SCAN's changes of energy in a larger supercell of 140 atoms", "program": "VASP 6.6.1, with our DFT code for the band gap and the permittivities, and pydefect 0.10.1 for the correction", "known_error": "Only four levels of V to Ni in semiconductors were checked, which were 0.5 eV from measured ones on average and up to 1.2; those tests had no larger supercell, no relaxation in the hybrid and no 4d or 5d guest. This method failed a later check on impurities of many sorts, though it would have passed without the cases in Ge. It missed 6 of 24 measured levels, and we allowed at most a fifth. With each missed one put at a band edge, it was off by 19% of the gap on average, and a guess of mid-gap by 28%. That leaves out 82 more, which it hadn't settled or hadn't been run for. Of the 17 in hosts other than Ge it missed 3, and was off by 14%, against that guess's 25%."}, "notes": ["Charges from +2 to 0 were calculated, in a supercell of 72 atoms whose images lie 9.5 Å apart. There, at one mean-value k-point, away from Γ, VASP relaxed eleven defect structures with PBEsol, and then, with r²SCAN, the best at each charge that the defect held. A relaxation stops, often at its first step in the second functional, once it is predicted to gain under 4 meV more in the first or 8 meV in the second, and that gain is counted. One that runs out of steps may have up to 50 meV left. The size correction (after Kumagai and Oba) uses a static permittivity of 9.6 to 10.6 by axis.", "Where Ta has a partly filled d or f shell, its levels are less sure, since its starting structures and spins come from semilocal functionals, and a hybrid too can misplace such a shell.", "Each charge's spin was chosen at a k-point that splits degenerate levels, and in PBEsol unless another came close there, so a higher one may be the true one. Only the nearest neighbours are listed, so longer bonds may be left out.", "Spin–orbit coupling is left out, though it is strong in the 5d shell of Ta, so any level or spin that involves that shell is less sure.", "The remaining notes are on the crystal's structure and ground state.", "The gap in r²SCAN is typically 20 to 30% too narrow, by our tests."], "caution": "Some of these results are doubtful; see the notes after them.", "structure": {"cell": {"a": 3.183, "c": 5.183}, "sites": [["Ga", "2b", "1/3", "2/3", 0], ["N", "2b", "1/3", "2/3", 0.3768]], "relaxed_in": "r²SCAN", "starting_structure": "a calculated one from the Materials Project"}, "values": {"host_band_gap_eV": 3.63, "stable_charges": null, "transition_levels": [{"charges": "+2/+1", "above_valence_band_eV": null, "below_conduction_band_eV": null}, {"charges": "+1/0", "above_valence_band_eV": null, "below_conduction_band_eV": null}]}, "ground_state": {"method": "r²SCAN", "program": "our DFT code", "energy_above_hull_meV_per_atom": 0, "magnetic_order": "none"}, "notes_on_the_results": {"notes": ["VASP then relaxed the perfect cell and three of the defect's structures in DD-RSH-CAM, on the same lattice. The perfect cell's atoms hardly moved. The valence-band top is the perfect cell's highest level, moved by r²SCAN's step from its k-point to the true top, and the gap of 3.6 eV is DD-RSH-CAM's by our DFT code. DD-RSH-CAM's share of exact exchange falls from 100% at short range to 18% at long range, which is the inverse of the crystal's electronic permittivity, and is half way between at 0.3 Å.", "With r²SCAN, VASP also relaxed the states that are stable or nearly so in a larger supercell, of 140 atoms whose images lie 12.2 Å apart, and corrected them likewise. That changed their energies by +0.01 eV at +2 and +0.12 eV at +1. DD-RSH-CAM wasn't run in that cell, and its energies at those charges are given the same changes. A still larger cell might move a level by up to as much again, either way.", "As the Fermi level rises through the gap, the defect's charge seems to go from +2 to +1, then 0. (+2/+1) isn't settled: at a charge of +1, the study in r²SCAN, with self-interaction taken out, traps its electron, and the hybrid binds it less than that study does, and by under 0.6 eV if at all, starting from a structure from that study. (+1/0) isn't settled: at a charge of +1, the study in r²SCAN, with self-interaction taken out, traps its electron, and the hybrid binds it less than that study does, and by under 0.6 eV if at all, starting from a structure from that study. It isn't known whether the defect can turn negative.", "Counting from the valence-band top, the study from r²SCAN's energies, in HSE06's gap of 3.2 eV, has (+2/+1) at 2.78 eV; (+1/0) not settled. That puts (+2/+1) 0.42 eV below HSE06's conduction-band bottom. That study's energy at a charge of +1 isn't plain r²SCAN's, whose self-interaction tends to spread a carrier. The trapped electron's energy is taken from its orbital, as calculated in the same structure without that carrier.", "At a charge of +2, it has 4 N at 1.94 Å, where Ga had 4 N at 1.95 Å.", "The defect's own relaxation in DD-RSH-CAM gained 0.03 eV at +2. With self-interaction taken out, the study in r²SCAN traps an electron 0.42 eV from the conduction-band bottom, at a charge of +1. Methods can differ by half an eV or more on such a carrier, even on one structure.", "These further numbers aren't settled. A state at a charge of +1 isn't counted, since a carrier is bound less than in r²SCAN with its self-interaction taken out. If it is counted, then by DD-RSH-CAM's own states, at +2 and +1, (+2/+1) lies 0.24 eV below the conduction-band bottom.", "This defect has settled charges or levels only in r²SCAN, so no other functional confirms them.", "Across a series of dopants on Ga's site in this crystal, r²SCAN, HSE06 and DD-RSH-CAM mostly agree on the trend of the levels that all three give as values. Among 13 dopants, 24 pairs of those levels have the same charges and lie at least 5% of the gap apart in some functional, and all three put 23 of these pairs in the same order. That leaves out any level that one of them doesn't settle, on which they may agree less. On whether a dopant can turn positive, negative, both or neither anywhere in the gap, they agree for 11 of the 13 whose stable charges all three give."]}, "run_times": {"this_property": ["Our DFT code, r²SCAN DFPT permittivity and Born charges with their ground state (4 atoms, 486 k-points, further k-points of its own for the field's response): 12 s on 4 vCPUs (Intel Xeon).", "Our DFT code, RPA@r²SCAN dielectric matrix at one q-point with its ground state (4 atoms, 18 k-points, 408 empty bands, 150 eV screening cutoff): 4 s on 4 vCPUs (AMD EPYC).", "Our DFT code, DD-RSH-CAM single point (4 atoms, 245 k-points): 9 s on 16 vCPUs (AMD EPYC).", "Our DFT code, r²SCAN single point (4 atoms, 245 k-points): 5 s on 4 vCPUs (AMD EPYC).", "Our DFT code, HSE06 single point (4 atoms, 245 k-points): 9 s on 16 vCPUs (AMD EPYC).", "Our DFT code, r²SCAN single point with band energies (4 atoms, 486 k-points, bands at 4 k-points): 3 s on 4 vCPUs (AMD EPYC).", "Our DFT code, r²SCAN DFPT Γ-point phonons, permittivity and Born charges with their ground state (4 atoms, 486 k-points, further k-points of its own for the field's response): 17 s on 4 vCPUs (AMD EPYC).", "pydefect, finite-size charge corrections, 18 runs: 2 to 3 s each on 4 vCPUs, summing to 41 s.", "Its runs, timed or not, include those on the perfect crystal, and the semilocal search for the defect's structures."]}}